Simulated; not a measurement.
{"formula": "Pb2CdO2IBr", "space_group": "Cm", "property": "orbital make-up of the electronic states", "method": {"name": "r²SCAN+rVV10, with Löwdin's projections of the states", "program": "our DFT code", "known_error": "In our tests on 61 crystals, our DFT code and VASP agreed within 0.05 eV on a centre and 1 point on a share nine times in ten, but another choice of orbitals often changes a share by 10 to 60% of itself, and typically moves a centre by 0.1 eV, or by 0.3 for an early metal's d and 0.7 for a metal's p."}, "notes": ["Our DFT code projects the states on free atoms' orbitals, made orthogonal by Löwdin's method, and our own script averages over energy, so counts and shares are approximate.", "A shell's centre is the mean energy of the middle 80% of its filled states, over all its element's atoms, and its marks are the means around their 10% and 90% points. Its count includes its share of the bonds, so a formally empty shell has one too.", "What a shell has below the lowest energy that is counted, as in the 2s bands of N, O and F, is left out, so its count can be short.", "In our tests against measurement (in arXiv:1505.05245 and arXiv:2007.11150), r²SCAN put the d states of Zn and Cd 1.6 to 3.2 eV too high.", "Energies are from the valence-band top, and states are counted down to −12 eV, or −17 for Pb 6s and Cd 4d. A shell may have gaps between its marks, so its centre is a mean and needn't be a level. Weight in a distant band can pull a mark far out, and the centre too.", "The shares of the highest filled and the lowest empty state are means over any states that are degenerate with them. Those within 0.3 eV can differ, since a flatter band nearby can outweigh that state.", "The rest of the states lies in shells that aren't named, such as most elements' outer s, or in no orbital, as between the atoms. Most metals' empty p shells aren't projected on, so their neighbours' counts and shares take in part of that weight.", "These states are calculated without spin–orbit coupling, which would split Br 4p, I 5p and Pb 6p.", "The remaining notes are on the crystal's structure and ground state.", "The gap of an oxide of Zn, Cd, In or tetravalent Sn in r²SCAN+rVV10 is often half the real one.", "With spin–orbit coupling a gap in r²SCAN+rVV10 is usually too narrow, so it needn't be nearer the real one than the gap without."], "structure": {"cell": {"a": 12.45, "b": 3.955, "c": 8.195, "beta": 122.82}, "sites": [["Pb", "2a", 0, 0, 0], ["Pb", "2a", 0.3805, 0, 0.561], ["Cd", "2a", 0.1874, 0, 0.7695], ["O", "2a", -0.0027, 0, 0.716], ["O", "2a", 0.3822, 0, 0.8409], ["I", "2a", 0.765, 0, 0.1035], ["Br", "2a", 0.6232, 0, 0.4781]], "relaxed_in": "r²SCAN+rVV10", "starting_structure": "a calculated one from the Open Quantum Materials Database"}, "values": {"filled_shells": {"Pb 6s": {"electrons_per_atom": 1.8, "centre_eV": -6.07, "lower_mark_eV": -7.9, "upper_mark_eV": -0.8}, "Pb 6p": {"electrons_per_atom": 1.1, "centre_eV": -2.7, "lower_mark_eV": -4.5, "upper_mark_eV": -0.9}, "Cd 4d": {"electrons_per_atom": 9.9, "centre_eV": -7.56, "lower_mark_eV": -7.9, "upper_mark_eV": -6.6}, "O 2p": {"electrons_per_atom": 5.0, "centre_eV": -2.49, "lower_mark_eV": -5.9, "upper_mark_eV": -0.8}, "I 5p": {"electrons_per_atom": 5.4, "centre_eV": -1.78, "lower_mark_eV": -3.8, "upper_mark_eV": -0.6}, "Br 4p": {"electrons_per_atom": 5.6, "centre_eV": -2.3, "lower_mark_eV": -4.0, "upper_mark_eV": -1.2}}, "shares_within_0.3_eV_of_the_valence_band_top_percent": {"O 2p": 43, "I 5p": 23, "Pb 6s": 19, "Pb 6p": 6, "Br 4p": 5, "Cd 4d": 2, "the rest": 2}, "shares_within_0.3_eV_of_the_conduction_band_bottom_percent": {"Pb 6p": 75, "O 2p": 6, "I 5p": 2, "Br 4p": 1, "Pb 6s": 1, "the rest": 15}, "shares_of_the_highest_filled_state_percent": {"O 2p": 48, "Pb 6s": 19, "I 5p": 18, "Br 4p": 6, "Pb 6p": 4, "Cd 4d": 3, "the rest": 2}, "shares_of_the_lowest_empty_state_percent": {"Pb 6p": 81, "O 2p": 3, "I 5p": 2, "the rest": 14}}, "ground_state": {"method": "r²SCAN+rVV10", "program": "our DFT code", "energy_above_hull_meV_per_atom": 5, "magnetic_order": "none"}, "run_times": {"this_property": ["Our DFT code, r²SCAN+rVV10 single point with density of states (7 atoms, 7×7×7 k-mesh, 16×16×16 k-mesh for the density of states): 1.9 min on 16 vCPUs (Intel Xeon)."]}}